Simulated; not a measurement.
{"formula": "Li2SrTa2O7", "space_group": "Cmcm", "property": "lattice thermal conductivity", "of": {"temperature_K": 300}, "method": {"name": "the phonons' Boltzmann equation with three-phonon, four-phonon and isotope scattering, and wave-like tunnelling between branches, on forces from r²SCAN", "program": "The DFT code, phono3py 4.13 and FourPhonon 1.3, with our own scripts for the force constants", "known_error": "In our test of r²SCAN near 300 K on 44 crystals that are bonded in three dimensions, it lay typically 13% above single crystals' measured values and 50% above polycrystals', and one in ten was off by a factor of 2."}, "notes": ["The crystal is taken as perfectly ordered, and any mixing of its elements on one kind of site, as in a solid solution, would usually lower the conductivity, and greatly if their masses differ widely.", "The conductivity is a mean over directions, for the perfect lattice as it is at 0 K, whether or not that survives to this temperature.", "The force constants were fitted to the forces in 58 randomly displaced supercells, with Born charges found by perturbation theory with r²SCAN.", "The strongest bonds set the cubic forces' share, which says little of a loosely held atom.", "The carriers' medians are weighted by the heat that each mode carries, and that of the free path needn't be the product of the other two. These medians follow whichever modes still carry the heat, so more scattering can raise them.", "The carriers' speed along a direction is only its part that way, and the figures that name no direction are of the mean.", "Branches are counted from the lowest at each wavevector.", "The phonons' mesh has 294 wavevectors, and a listed mode's share of the heat is that of all its equivalent wavevectors together. The modes nearest Γ also stand for the longer waves that the mesh misses, so their shares, and those of the lowest frequencies, depend on the mesh.", "Tunnelling between branches is in the conductivity, and is left out of the shares of the heat and of the medians.", "An element's sites are numbered in the order in which the structure lists them.", "Wavevectors q are in the reciprocal axes of the conventional cell.", "The values leave out spin–orbit coupling.", "The remaining notes are on the crystal's structure and ground state.", "The gap in r²SCAN is typically 20 to 30% too narrow, by our tests."], "structure": {"cell": {"a": 18.1, "b": 5.586, "c": 5.576}, "sites": [["Li", "8e", 0.24, 0, 0], ["Sr", "4c", 0, 0.2449, 0.25], ["Ta", "8g", 0.1155, 0.7463, 0.25], ["O", "4c", 0, 0.7911, 0.25], ["O", "8e", 0.115, 0, 0], ["O", "8e", 0.4044, 0, 0], ["O", "8g", 0.2182, 0.7202, 0.25]], "relaxed_in": "r²SCAN", "starting_structure": "a calculated one from the Materials Project"}, "values": {"conductivity_W_per_m_K": 4.3, "conductivity_by_axis_W_per_m_K": {"a": 2.0, "b": 5.5, "c": 5.4}, "isotopically_pure_conductivity_W_per_m_K": 4.3, "conductivity_in_100_nm_grains_W_per_m_K": 3.5, "conductivity_by_axis_within_one_100_nm_grain_W_per_m_K": {"a": 1.4, "b": 4.6, "c": 4.6}, "frequency_below_which_heat_is_carried_in_100_nm_grains_cm-1": {"50%": 89, "90%": 348}, "percent_of_heat_by_the_lowest_three_branches_in_100_nm_grains": 46, "lattice_thermal_diffusivity_mm2_per_s": 1.6, "isochoric_heat_capacity_MJ_per_m3_K": 2.74, "heat_carriers": {"median_free_path_nm": 11, "median_speed_km_per_s": 2.8, "median_lifetime_ps": 3.9, "percent_of_heat_capacity_that_carries_half_the_heat": 1.5}, "heat_carriers_along_the_best_direction": {"median_speed_km_per_s": 2.4, "median_lifetime_ps": 3.8, "percent_of_heat_capacity_that_carries_half_the_heat": 0.96}, "heat_carriers_along_the_worst_direction": {"median_speed_km_per_s": 2.8, "median_lifetime_ps": 17, "percent_of_heat_capacity_that_carries_half_the_heat": 0.04}, "frequency_below_which_heat_is_carried_cm-1": {"50%": 76, "90%": 304}, "percent_of_heat_by_frequency_cm-1": {"0 to 50": 28, "50 to 100": 37, "100 to 150": 11, "150 to 200": 7, "200 to 250": 4, "250 to 300": 3, "300 to 350": 3, "350 to 400": 3, "400 to 450": 1, "over 450": 4}, "percent_of_heat_by_branch": {"1": 22, "2": 21, "3": 14, "4": 6, "5": 2, "6": 3, "7 to 72": 33}, "modes_that_carry_the_most_heat": [{"branch": 2, "at": "q = (1/3, 0, 0)", "equivalent_wavevectors": 2, "frequency_cm-1": 21, "speed_km_per_s": 3.2, "lifetime_ps": 97, "percent_of_heat": 3.7}, {"branch": 1, "at": "q = (0, 1/7, 0)", "equivalent_wavevectors": 2, "frequency_cm-1": 30, "speed_km_per_s": 3.5, "lifetime_ps": 41, "percent_of_heat": 3.1}, {"branch": 3, "at": "q = (0, 1/7, 0)", "equivalent_wavevectors": 2, "frequency_cm-1": 58, "speed_km_per_s": 6.5, "lifetime_ps": 11, "percent_of_heat": 2.8}, {"branch": 1, "at": "q = (0, 0, 1/7)", "equivalent_wavevectors": 2, "frequency_cm-1": 30, "speed_km_per_s": 3.5, "lifetime_ps": 36, "percent_of_heat": 2.6}, {"branch": 3, "at": "q = (0, 0, 1/7)", "equivalent_wavevectors": 2, "frequency_cm-1": 57, "speed_km_per_s": 6.3, "lifetime_ps": 9.1, "percent_of_heat": 2.2}, {"branch": 3, "at": "q = (1/3, 1/7, 0)", "equivalent_wavevectors": 4, "frequency_cm-1": 63, "speed_km_per_s": 5.3, "lifetime_ps": 8.1, "percent_of_heat": 2.1}, {"branch": 2, "at": "q = (0, 1/7, 1/7)", "equivalent_wavevectors": 4, "frequency_cm-1": 42, "speed_km_per_s": 3.4, "lifetime_ps": 19, "percent_of_heat": 2.1}, {"branch": 1, "at": "q = (1/3, 0, 0)", "equivalent_wavevectors": 2, "frequency_cm-1": 19, "speed_km_per_s": 2.8, "lifetime_ps": 68, "percent_of_heat": 2.0}], "heat_capacity_weighted_anharmonic_linewidth_percent_of_frequency": 3.9, "cubic_forces_at_classical_thermal_displacements_percent_of_harmonic": 15, "four_phonon_percent_of_heat_carrying_phonons_scattering": 13, "tunnelling_percent_of_conductivity": 19}, "ground_state": {"method": "r²SCAN", "program": "dft", "energy_above_hull_meV_per_atom": 0, "magnetic_order": "none"}, "notes_on_the_results": {"notes": ["The conductivity would be 14% higher without four-phonon scattering, and 1% lower in the relaxation-time approximation.", "Our own correction for the longest sound waves, which phono3py's mesh samples poorly, gives 11% of the conductivity.", "The grains' walls are taken to scatter every phonon. The conductivity in grains includes 0.83 W/(m K) of tunnelling, which was calculated again with the walls' scattering added to the modes' widths. The values by axis within one grain include tunnelling.", "Tunnelling isn't calculated again for the mean values without four-phonon scattering and with one isotope of each element, but is held at 0.83 W/(m K).", "By the fitted force constants, the lowest optical mode at Γ is 72 cm⁻¹, moving the atoms mostly along c, with 83% of its kinetic energy on Ta and 16% on O (14% on O2); and the lowest mode of the waves that double the cell, at the zone-boundary point q = (1, 0, 0), is 38 cm⁻¹, moving the atoms mostly along c, with 69% of its kinetic energy on Ta and 22% on Sr. Under 40 cm⁻¹ the fit can be off by tens of cm⁻¹, and can hide a weak instability. A mode can be low because its atoms are heavy, so these shares needn't show which atom is held most loosely.", "A separate calculation of its harmonic spectrum, by frozen waves, found no imaginary mode at its own wavevectors."]}, "run_times": {"this_property": ["Drawing of randomly displaced supercells: 3 s on 4 vCPUs (AMD EPYC).", "r²SCAN single point, 54 runs: from 6 s (120 atoms, 2 k-points) to 31 s (120 atoms, 2×2×2 k-mesh) on 16 vCPUs (AMD EPYC), summing to 12 min.", "r²SCAN single point, 8 runs (72 atoms, 4 k-points): 22 to 24 s each on 4 vCPUs (AMD EPYC), summing to 3.1 min.", "r²SCAN DFPT permittivity and Born charges with their ground state (24 atoms, 75 k-points, further k-points of its own for the field's response): 20 s on 16 vCPUs (AMD EPYC).", "phono3py and FourPhonon, phonon Boltzmann transport with three-phonon scattering and randomly sampled four-phonon processes, after a fit of force constants to given forces (24 atoms, 294 three-phonon q-points): 12 min on 16 vCPUs (AMD EPYC).", "Together these used 6.7 vCPU-hours."]}}